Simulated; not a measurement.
{"formula": "C10H20I2Si2", "space_group": "P-1", "property": "band gap", "method": {"name": "HSE06, without phonons or spin–orbit coupling, but for the values that name the coupling", "program": "dft", "known_error": ""}, "notes": ["The change that spin–orbit coupling makes to the gap is from HSE06 made self-consistent with it.", "Coordinates of k are in the reciprocal axes of the conventional cell."], "structure": {"cell": {"a": 6.25, "b": 11.264, "c": 11.465, "alpha": 102.39, "beta": 90.62, "gamma": 91.29}, "sites": [["Si", "2i", 0.036, 0.1329, 0.3092], ["Si", "2i", 0.2551, 0.632, 0.2745], ["C", "2i", 0.0156, 0.9833, 0.9367], ["C", "2i", 0.04, 0.3823, 0.7048], ["C", "2i", 0.107, 0.0907, 0.147], ["C", "2i", 0.0977, 0.7168, 0.6598], ["C", "2i", 0.1533, 0.9891, 0.6637], ["C", "2i", 0.28, 0.1459, 0.407], ["C", "2i", 0.3161, 0.5906, 0.1115], ["C", "2i", 0.3501, 0.793, 0.33], ["C", "2i", 0.3979, 0.5254, 0.3512], ["C", "2i", 0.4709, 0.5162, 0.0616], ["H", "2i", -0.012, 0.6436, 0.6715], ["H", "2i", 0.0758, 0.3704, 0.6099], ["H", "2i", 0.0999, 0.4724, 0.7504], ["H", "2i", 0.084, 0.079, 0.69], ["H", "2i", 0.1284, 0.3153, 0.7408], ["H", "2i", 0.1582, 0.0227, 0.9044], ["H", "2i", 0.1516, 0.6957, 0.5673], ["H", "2i", 0.1931, 0.9748, 0.5692], ["H", "2i", 0.2329, 0.1702, 0.5005], ["H", "2i", 0.2373, 0.7171, 0.718], ["H", "2i", 0.303, 0.9899, 0.7141], ["H", "2i", 0.2766, 0.852, 0.2773], ["H", "2i", 0.3112, 0.8267, 0.4238], ["H", "2i", 0.3667, 0.0611, 0.3946], ["H", "2i", 0.3453, 0.5368, 0.4435], ["H", "2i", 0.3908, 0.217, 0.391], ["H", "2i", 0.3658, 0.4308, 0.3062], ["H", "2i", 0.4292, 0.4585, 0.6465], ["H", "2i", 0.4365, 0.5252, 0.8772], ["H", "2i", 0.4766, 0.1986, 0.6781], ["I", "2i", 0.1179, 0.6786, 0.0063], ["I", "2i", 0.3911, 0.1741, 0.0975]], "relaxed_in": "r²SCAN+rVV10", "starting_structure": "a measured one from the Crystallography Open Database"}, "values": {"band_gap_eV": 3.41, "gap_type": "indirect, but nearly direct", "valence_top_at": "zone-boundary point k = (0.5, −0.5, 0.5)", "conduction_bottom_at": "zone-boundary point k = (0.5, 0, 0)", "least_direct_gap_eV": 3.42, "least_direct_gap_at": "zone-boundary point k = (0.5, −0.5, 0)", "band_gap_with_spin_orbit_eV": 3.36, "gap_type_with_spin_orbit": "direct, or nearly so", "least_direct_gap_with_spin_orbit_eV": 3.36}, "ground_state": {"method": "r²SCAN+rVV10", "program": "dft", "energy_above_hull_meV_per_atom": 131, "band_gap_eV": 2.69, "band_gap_with_spin_orbit_eV": 2.65, "magnetic_order": "none"}, "notes_on_the_results": {"notes": ["The remaining notes are on the crystal's structure and ground state.", "Its volume ends 5% smaller than in the measured structure from which it began. The calculation leaves out thermal and zero-point expansion."]}, "run_times": {"this_property": ["HSE06 single point with band energies (68 atoms, 12 k-points, bands at 5 k-points): 64 s on 32 vCPUs (Intel Xeon).", "HSE06 single point with band energies (68 atoms, 6 k-points, bands at 2 k-points): 26 s on 16 vCPUs (Intel Xeon).", "HSE06+SOC single point with band energies (68 atoms, 6 k-points, bands at 2 k-points): 74 s on 32 vCPUs (AMD EPYC).", "Together these used 81 vCPU-minutes."]}}